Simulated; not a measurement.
{"formula": "RhPd3Sb2", "space_group": "C2/m", "property": "orbital make-up of the electronic states", "method": {"name": "r²SCAN, with Löwdin's projections of the states", "program": "our DFT code", "known_error": "In our tests on 61 crystals, our DFT code and VASP agreed within 0.05 eV on a centre and 1 point on a share nine times in ten, but another choice of orbitals often changes a share by 10 to 60% of itself, and typically moves a centre by 0.1 eV, or by 0.3 for an early metal's d and 0.7 for a metal's p."}, "notes": ["Our DFT code projects the states on free atoms' orbitals, made orthogonal by Löwdin's method, and our own script averages over energy, so counts and shares are approximate.", "A shell's centre is the mean energy of the middle 80% of its filled states, over all its element's atoms, and its marks are the means around their 10% and 90% points. Its count includes its share of the bonds, so a formally empty shell has one too.", "Energies are from the Fermi level, and states are counted down to −12 eV, or −17 for Sb 5s and Sb 5p. A shell may have gaps between its marks, so its centre is a mean and needn't be a level. Weight in a distant band can pull a mark far out, and the centre too.", "Densities of states are of both spins, and are converged to about 5%, except beside narrow peaks and in dips. Those at the Fermi level are averaged over about 0.1 eV, so beside a steep edge they take in its tail.", "The rest of the states lies in shells that aren't named, such as most elements' outer s, or in no orbital, as between the atoms. Most metals' empty p shells aren't projected on, so their neighbours' counts and shares take in part of that weight.", "These states are calculated without spin–orbit coupling, which would split Sb 5p."], "values": {"filled_shells": {"Rh 4d": {"electrons_per_atom": 8.5, "centre_eV": -2.62, "lower_mark_eV": -5.1, "upper_mark_eV": -1.0}, "Pd 4d": {"electrons_per_atom": 9.3, "centre_eV": -3.19, "lower_mark_eV": -5.1, "upper_mark_eV": -1.4}, "Sb 5s": {"electrons_per_atom": 1.6, "centre_eV": -10.0, "lower_mark_eV": -11.6, "upper_mark_eV": -2.6}, "Sb 5p": {"electrons_per_atom": 3.1, "centre_eV": -4.44, "lower_mark_eV": -6.4, "upper_mark_eV": -1.0}}, "states_at_the_fermi_level_per_eV_per_atom": 0.59, "mean_states_per_eV_per_atom_in_ranges_from_the_fermi_level": {"−1.5 to 0 eV": 0.72, "−0.3 to 0 eV": 0.42, "0 to 0.3 eV": 0.65, "0 to 1.5 eV": 0.47}, "shares_at_the_fermi_level_percent": {"Pd 4d": 35, "Rh 4d": 29, "Sb 5p": 28, "Sb 5s": 3, "the rest": 5}, "states_at_the_fermi_level_per_eV_per_atom_of_its_element": {"Rh 4d": 1.02, "Pd 4d": 0.42, "Sb 5s": 0.054, "Sb 5p": 0.5}}, "structure": {"cell": {"a": 13.11, "b": 3.885, "c": 4.161, "beta": 99.57}, "sites": [["Rh", "2a", 0, 0, 0], ["Pd", "2d", 0, 0.5, 0.5], ["Pd", "4i", 0.163, 0, 0.6071], ["Sb", "4i", 0.3572, 0, 0.9099]], "relaxed_in": "r²SCAN", "starting_structure": "a calculated one from the Alexandria database"}, "ground_state": {"method": "r²SCAN", "program": "our DFT code", "energy_above_hull_meV_per_atom": 115, "magnetic_order": "none"}, "notes_on_the_results": {"notes": ["Within 1.5 eV of the Fermi level the density of states, per eV and atom and averaged over about 0.1 eV, is highest (1.62) at the lower end of that range. Within 1.5 eV of the Fermi level it is lowest (0.37) at +1.45 eV."]}, "run_times": {"this_property": ["Our DFT code, r²SCAN single point with density of states (6 atoms, 900 k-points, 5,184-point k-mesh for the density of states): 63 s on 16 vCPUs (Intel Xeon)."]}}